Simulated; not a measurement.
{"formula": "Li3WF7", "space_group": "R3m", "property": "refractive index and optical absorption", "method": {"name": "r²SCAN+U by independent particles, moved to HSE06's gap, without excitons, local fields, phonons or spin–orbit coupling", "program": "dft", "known_error": "We have no test on magnets, and in our tests on 54 other crystals with direct gaps over 1.2 eV, it missed the refractive index measured below the gap by 3% on average."}, "notes": ["In a magnet one shift for all transitions is crude, and those within an ion's own shell, which colour many such crystals, are missing. If p, d or f levels of W form a band edge, spin–orbit coupling mixes them, which can brighten a weak or forbidden transition, though not one that parity forbids, and can shrink the spread between polarisations.", "Spin–orbit coupling, which is left out, may change the gap and this spectrum.", "The onsets share the error of HSE06's gap. In our one test on a magnet of a 4d or 5d metal HSE06's gap was about 2 eV wider than the measured one, and in 44 magnetic insulators of 3d metals it missed by 0.7 eV on average.", "Coordinates of k are in the reciprocal axes of the conventional cell.", "The remaining notes are on the crystal's structure and ground state.", "The gap in r²SCAN+U may be too narrow, but a U on Mo or W can also open a gap in a crystal that is really a metal.", "The magnetic orders were compared without spin–orbit coupling, which is strong on W, and can change which is lowest.", "r²SCAN+U can choose the wrong magnetic order, or give one to a crystal that really has none."], "caution": "The crystal's structure or ground state is in some doubt; see the notes after the results.", "structure": {"cell": {"a": 7.524, "c": 7.976}, "sites": [["Li", "9b", 0.1399, 0.8601, 0], ["W", "3a", 0, 0, 0.6787], ["F", "3a", 0, 0, 0.9382], ["F", "9b", 0.1515, 0.8485, 0.7588], ["F", "9b", 0.2139, 0.7861, 0.1925]], "relaxed_in": "r²SCAN+U (U = 3 eV on W)", "starting_structure": "a calculated one from the Alexandria database"}, "values": {"refractive_index_at_long_wavelengths": 1.5, "electronic_permittivity": 2.25, "refractive_index_at_589_nm": 1.51, "birefringence_at_long_wavelengths": 0.003, "birefringence_at_589_nm": 0.002, "abbe_number": 58, "onset_of_direct_absorption_at_1_per_μm_eV": 6.89, "onset_above_band_gap_eV": 3.59, "onset_of_direct_absorption_at_10_per_μm_eV": 7.43, "direct_absorption_at_589_nm_per_μm": 0, "efficiency_of_an_ideal_solar_cell_0.5_μm_thick_by_direct_absorption_percent": 0.2}, "ground_state": {"method": "r²SCAN+U", "program": "dft", "energy_above_hull_meV_per_atom": 55, "magnetic_order": "ferromagnetic", "kind_of_order_is_decided_in_this_method": false}, "notes_on_the_results": {"notes": ["Every transition is moved down by 0.24 eV, which makes the least direct gap 3.32 eV, as in HSE06. That is also its band gap, to within 0.02 eV.", "The transition across r²SCAN+U's least direct gap, at the zone-boundary point k = (0, 1, 0.5), is forbidden or nearly so: its Kane energy 2|p|²/m is under 0.01 eV. No transition at that point up to 3.0 eV higher has a mean Kane energy of 1 eV.", "Direct absorption that is under 1 per μm, but can still matter in a thick piece, begins at the least direct gap of 3.32 eV.", "Some polarisation reaches 1 per μm at 6.86 eV, and at 6.98 eV all of them do, a spread of 0.12 eV. By axis, it is first reached at 6.86 eV across c and 6.98 eV along c.", "Up to 10 eV, the mean ε₂, smoothed by 0.1 eV, has peaks of 1.2 at 8.0 eV, 2.0 at 8.9 eV and 2.6 at 9.8 eV.", "The remaining notes are on the crystal's structure and ground state.", "The magnetic order is undecided, since the lowest states are too close to rank with confidence.", "The gap depends on the order: in r²SCAN+U and on the same k-points, another state, with opposed spins and no net moment, has a gap that is 0.15 eV wider."]}, "run_times": {"this_property": ["HSE06 single point with band energies, 2 runs (11 atoms, 54 k-points, bands at 2 k-points, spin-polarised): 41 to 53 s each on 16 vCPUs.", "PBEsol+U single point, 2 runs (11 atoms, 3×3×3 k-mesh, spin-polarised): 3 to 5 s each on 4 vCPUs (Intel Xeon).", "PBEsol+U search for the lowest filling of the orbitals (11 atoms, 3×3×3 k-mesh, spin-polarised, light settings): 10 s on 4 vCPUs (Intel Xeon).", "r²SCAN+U single point with independent-particle optics (11 atoms, 432 k-points, 73 bands, k·p interpolation between the k-points, spin-polarised): 2.0 min on 4 vCPUs (Intel Xeon).", "r²SCAN+U single point with independent-particle optics (11 atoms, 432 k-points, 1 k-point for the optics, 24 empty bands, spin-polarised): 70 s on 4 vCPUs (Intel Xeon).", "Together these used 39 vCPU-minutes."]}}